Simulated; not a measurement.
{"formula": "CaFeO2", "space_group": "P-42_1m", "property": "dielectric response", "method": {"name": "r²SCAN+U (U = 2.5 eV on Fe) finite displacements for the vibrations and the Born charges, by forces and Berry phases, and HSE06 perturbation theory for the electronic permittivity, at 0 K, in its magnetic order", "program": "dft", "known_error": "In our tests of this method on magnetic insulators in which HSE06 gave a value, most of them with a U, the electronic permittivity was typically 5% from the measured one (12 crystals, whose mean errors reached 10%), and the static one typically 7% (15, many measured at room temperature, whose mean errors reached 21%)."}, "notes": ["Perturbation theory here doesn't take r²SCAN with spin, so the electronic permittivity is HSE06's, on the same structure.", "The indices and the reflectance, at normal incidence, hold well below the gap and above the vibrations, and the polarisability is by Clausius and Mossotti's relation. A single permittivity is a mean over directions, and the single index and the reflectance follow from the mean electronic permittivity. The principal indices are listed lowest first, and the birefringence is their spread.", "Tensors have x along a and y in the plane of a and b, and a Born tensor is that of the atom at its site's listed position, with a row for each direction of the field.", "The listed frequencies are harmonic, at Γ and transverse, with each degenerate set given once. Stability away from Γ wasn't calculated.", "The static permittivity is for a cell that keeps its shape, so it leaves out any part from a piezoelectric strain.", "The remaining notes are on the crystal's structure and ground state.", "In our tests on oxides, the gap in r²SCAN with a U missed measured ones by 0.5 eV on average, and was about as often too wide as too narrow.", "r²SCAN+U can choose the wrong magnetic order, or give one to a crystal that really has none."], "caution": "The crystal's structure or ground state is in some doubt; see the notes after the results.", "values": {"static_permittivity": 12.6, "electronic_permittivity": 4.43, "ionic_permittivity": 8.12, "refractive_index": 2.1, "principal_refractive_indices": [2.078, 2.078, 2.158], "birefringence": 0.081, "reflectance_below_the_gap": 0.127, "electronic_polarisability_Å3_per_formula_unit": 6.53, "static_permittivity_tensor": [[12.8, 0, 0], [0, 12.8, 0], [0, 0, 12.2]], "electronic_permittivity_tensor": [[4.32, 0, 0], [0, 4.32, 0], [0, 0, 4.66]], "born_charges_e": [{"site": "Ca", "mean": 2.4, "tensor": [[2.28, 0.06, 0], [0.06, 2.28, 0], [0, 0, 2.65]]}, {"site": "Fe", "mean": 2.14, "tensor": [[2.87, -0.1, 0], [0.1, 2.87, 0], [0, 0, 0.68]]}, {"site": "O", "mean": -2.27, "tensor": [[-2.57, 0.45, 0.01], [0.45, -2.57, 0.01], [0, 0, -1.66]]}], "infrared_active_frequencies_cm-1": [137, 205, 234, 253, 275, 328, 351, 500, 531], "permittivity_that_each_adds": [0.06, 0.6, 0.08, 0.36, 1.9, 4.11, 0.21, 0.0, 0.8], "other_optical_frequencies_cm-1": [124, 172, 231, 298, 373, 645], "highest_polar_longitudinal_frequency_cm-1": 666}, "structure": {"cell": {"a": 5.507, "c": 3.379}, "sites": [["Ca", "2c", 0, 0.5, 0.4164], ["Fe", "2a", 0, 0, 0], ["O", "4e", 0.222, 0.722, 0.8883]], "relaxed_in": "r²SCAN+U (U = 2.5 eV on Fe)", "starting_structure": "a calculated one from the Materials Project"}, "ground_state": {"method": "r²SCAN+U", "program": "dft", "energy_above_hull_meV_per_atom": 35, "magnetic_order": "antiferromagnetic"}, "notes_on_the_results": {"notes": ["Of the 8.12 that the ions add to the mean permittivity, 4.11 comes from the vibration at 328 cm⁻¹ (kinetic energy 75% O and 17% Fe), 1.90 from that at 275 cm⁻¹ (75% O and 16% Fe) and 0.80 from that at 531 cm⁻¹ (92% O). The lowest vibration that adds 0.1 or more is at 205 cm⁻¹ (60% Ca and 40% Fe), and adds 0.60. The polar vibrations' mean frequency, weighted by what each adds and taken over inverse squares, is 301 cm⁻¹.", "The lowest optical vibration's kinetic energy is 77% Ca and 23% O, and the highest one's 100% O.", "For comparison, the crystal was relaxed again and calculated wholly in PBEsol, with a U of 3.5 eV on Fe. Its volume there is 1.4% smaller. That gives a mean electronic permittivity of 5.26 and a static one of 13.9, with the lowest vibration at 126 cm⁻¹. That relaxation, and any run in PBEsol with phonons or Berry phases, count in this record's times, but not in its values.", "The remaining notes are on the crystal's structure and ground state.", "The lowest calculated mixture of competing phases rests on the fitted energy of Fe, with which that metal's compounds are usually off by 0.1 eV for each of its atoms, and seldom by over 0.3. Alloys and other metal-rich compounds of Fe are left out in r²SCAN+U, and one of them might lower the mixture."]}, "run_times": {"this_property": ["r²SCAN+U finite-difference Γ-point phonons with their ground state (16 atoms, 72 k-points, spin-polarised): 8.0 min on 16 vCPUs (AMD EPYC).", "r²SCAN+U single point with Berry-phase polarisation (16 atoms, 180 k-points, spin-polarised): 73 s on 4 vCPUs (AMD EPYC).", "r²SCAN+U single point with Berry-phase polarisation, 9 runs (16 atoms, 180 k-points, spin-polarised): 80 s to 2.8 min each on 16 vCPUs (AMD EPYC), summing to 18 min.", "HSE06 single point (16 atoms, 36 k-points, spin-polarised): 1.9 min on 16 vCPUs (AMD EPYC).", "HSE06 DFPT permittivity and Born charges with their ground state (16 atoms, 36 k-points, 144-point k-mesh for the field's response in a reduced basis, 18-point k-mesh for the exact exchange in that response, spin-polarised): 50 min on 32 vCPUs (AMD EPYC).", "PBEsol+U single point, 5 runs (16 atoms, spin-polarised): from 11 s (48 k-points) to 21 s (192 k-points) on 4 vCPUs (AMD EPYC), summing to 69 s.", "PBEsol+U search for the lowest filling of the orbitals, 2 runs (16 atoms, 3×3×3 k-mesh, spin-polarised, light settings): 6 s each on 4 vCPUs (AMD EPYC).", "PBEsol+U relaxation (16 atoms, 48 k-points, spin-polarised, 6 steps): 25 s on 4 vCPUs (AMD EPYC).", "PBEsol+U single point with band energies (16 atoms, 192 k-points, bands at 39 k-points, spin-polarised): 16 s on 16 vCPUs (AMD EPYC).", "PBEsol+U single point with band energies, 2 runs (16 atoms, 192 k-points, spin-polarised): 21 s (bands at 7 k-points) and 29 s (bands at 10 k-points) on 4 vCPUs (AMD EPYC).", "PBEsol+U DFPT Γ-point phonons, permittivity and Born charges with their ground state (16 atoms, 72 k-points, 576-point k-mesh for the field's response in a reduced basis, spin-polarised): 7.5 min on 16 vCPUs (AMD EPYC).", "Together these used 37 vCPU-hours."]}}